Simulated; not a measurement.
{"property": "binding of a point defect to a dislocation", "host": "AlN", "host_structure": "wurtzite", "dislocation": "threading edge (a-type) dislocation", "burgers_vector": "1/3⟨11-20⟩, 3.11 Å long", "line": "[0001]", "glide_plane": "{1-100}", "form": "4 ring (rings as seen along the line)", "defect": "interstitial Mg", "series": ["Interstitials at the threading edge (a-type) dislocation (4 ring) in AlN, by defect", "Interstitial Mg at the dislocations of AlN, by dislocation"], "definition": "The defect's energy in the perfect crystal less that at its best place found at the core, each over the same cell without it, so that a positive value means attraction. The defect is defined by the atoms added and removed, and may take any shape. The main value has the Fermi level at the middle of each method's own gap, and on each side the charge that HSE06 makes stable there, among those found. The cores' own bands keep their filling.", "cell": "A periodic cell of 680 atoms, 10.0 Å long along the line, has two straight dislocations of opposite sign. Each lies 18 Å from the nearest other, and the cell was strained to cancel its mean stress, except along the line. One dislocation takes the defect.", "method": "Plane-wave PAW DFT in our DFT code, at 0 K, with no vibrations or spin–orbit coupling. Every run has a cutoff of 330 eV (the middle of its fade, and below the program's default for many elements) and Gaussian smearing of 0.01 eV. r²SCAN relaxed the structures, at its own lattice. The values in HSE06 and a dielectric-dependent r²SCAN hybrid (23.6% exact exchange, which is 1/ε∞ in r²SCAN) are single points on those. Each supercell's energy follows our DFT code's search for lower electronic states, magnetic ones included. The reference is a perfect supercell of 672 atoms with the same length along the line. Forces are under 0.02 eV/Å, at the k-point (¼, ¼, ¼). Charged cells have Kumagai and Oba's correction, with r²SCAN's static permittivity (a mean of 8.2), and the two cells are aligned by the potential at the atoms farthest from the cores. A charge counts only where our own test finds its carriers bound to the defect, and not spread through the cell or along a core. A carrier that only a hybrid's own relaxation would trap is missed.", "search": "At the core the learned potential PET-MAD made 96 relaxations, from unlike hollows and other places and from random leaps. At each charge of the main search another learned potential relaxed 76 starts. In 304 more in all, the interstitial had changed places with a near atom. DFT relaxed 30 structures: the lowest of those, and at other charges its own lowest and some with a bond opened. The perfect crystal was searched likewise, with 28 in DFT.", "known_errors": "This kind of calculation missed its small check against measurements. In Si, r²SCAN binds neutral O 44% and neutral B 90% more strongly than measured, and neutral Au 53% more weakly, though measurements average over sites. A weaker check of sites, mostly against images of nitride alloys, passed with 9 of 10: in eight cases in GaN, AlN and diamond (four from one experiment) r²SCAN puts the solute on the observed side of the core, as its size alone would, and in GaN it picks the dislocation that gathers more Al, but not the one that gathers more Mg. Binding energies in other hosts, and the charge levels, are unchecked. In 15 repeats, a cell with 1.8 times the atoms changed r²SCAN's binding by 0.025 eV (3%) on average, and by up to 0.08 eV (20%) for a charged dopant in GaAs. In 5, a longer line changed it by 0.016 eV (1%) on average. In 29 random cases, two searches from different seeds, one twice as wide and neither with exchanges of atoms, gave main values within 0.05 eV in 25. For a vacancy and an interstitial in SiC they differed by 0.6 and 0.7 eV (19 and 66%). In 6 cases the energy at some charge differed by over 0.1 eV, so the other charges and the levels are less sure. On 67 bindings in 14 semiconductors, r²SCAN in VASP differed by 0.024 eV (2%) on average, and at most by 0.18 eV (43%), for Cu in InP. That leaves out five in which VASP ended in another spin state, and those in which it gave no value. In 58 tests of r²SCAN, PBEsol and RPBE on small cells, these settings gave forces within 0.5% of those at 600 eV with the default cores.", "doubts": ["Some of these results are doubtful; see the notes after them."], "charge": {"at_the_core": 0, "in_the_perfect_crystal": 2}, "binding_energy_eV": {"r²SCAN": 5.09, "HSE06": 4.58, "dielectric-dependent r²SCAN hybrid": 4.81}, "agreement": "All find attraction. They span 0.51 eV, or 11% of their mean size.", "by_charge": {"+2": {"r²SCAN at the core": "3 N at 1.96–2.22 Å, 0.0 μB", "r²SCAN in the perfect crystal": "6 N + 3 Al at 2.01–2.28 Å, 0.0 μB", "binding_eV": {"r²SCAN": 3.36, "HSE06": 3.3}}, "+1": {"r²SCAN at the core": "3 N at 1.99–2.28 Å, 1.0 μB", "r²SCAN in the perfect crystal": "5 N + 1 Al at 1.99–2.33 Å, 1.0 μB", "binding_eV": {"r²SCAN": 6.34}}, "0": {"r²SCAN at the core": "3 N at 2.03–2.10 Å, 0.0 μB", "r²SCAN in the perfect crystal": "4 N + 1 Al at 1.95–2.39 Å, 0.0 μB", "binding_eV": {"r²SCAN": 8.45, "HSE06": 8.33}}, "−1": {"r²SCAN at the core": "3 N at 2.02–2.07 Å, 1.0 μB", "r²SCAN in the perfect crystal": "5 N at 2.04–2.36 Å, 1.0 μB", "binding_eV": {"r²SCAN": 10.6, "HSE06": 10.46}}, "−2": {"r²SCAN at the core": "3 N at 2.03–2.07 Å, 0.0 μB, but not stable while the clean core is neutral, so the core itself may hold these carriers", "r²SCAN in the perfect crystal": "5 N at 2.05–2.29 Å, 0.0 μB"}, "−3": {"r²SCAN at the core": "4 N at 2.12–2.17 Å, 1.0 μB, but not stable while the clean core is neutral, so the core itself may hold these carriers", "r²SCAN in the perfect crystal": "not calculated"}}, "charge_levels": {"about": "Transitions between the charges that count, in eV above the perfect crystal's valence edge, so with no shallow, hydrogen-like ones. HSE06 has only the charges that r²SCAN makes stable, or nearly so, in or near its gap, at the core or in the crystal. The core's are given only within the window in which the clean core stays neutral, as judged by the clean array's bands and by opening a bond to trap two carriers, with like trials of one. Here it's narrowed by a deeper trap, which separate runs found by relaxing a guest's charged form without the guest.", "r²SCAN": {"crystal's_gap": 4.91, "in_the_perfect_crystal": {"+2/0": 4.13, "0/−1": 4.74, "−1/−2": 4.86}, "window": [0.56, 3.09], "at_the_core": {"+2/+1": 1.42, "+1/0": 1.76, "0/−1": 2.59}, "binding_eV_with_the_Fermi_level_at_the_window's_ends": [3.36, 6.87]}, "HSE06": {"crystal's_gap": 5.59, "in_the_perfect_crystal": {"+2/0": 4.67, "0/−2": 5.35}, "window": [0.63, 3.72], "at_the_core": {"+2/+1": 2.06, "+1/0": 2.26, "0/−1": 3.23}, "binding_eV_with_the_Fermi_level_at_the_window's_ends": [3.3, 6.91]}}, "by_place": {"about": "r²SCAN's binding at each unlike place that it relaxed, with the charge +2 there and in the perfect crystal.", "columns": ["x from the core's middle (Å)", "y", "the clean site's volume (% over the crystal's)", "nearest atoms", "binding (eV)"], "rows": [[-1.1, 0.3, 8.7, "3 N at 1.96–2.22 Å", 3.36], [0.8, 0.2, 6.0, "3 N at 1.95–2.24 Å", 3.29], [-0.5, 0.4, 9.1, "3 N at 2.02–2.30 Å", 3.24], [0.2, 1.7, 11.5, "4 N + 2 Al at 2.08–2.59 Å", 2.77], [1.6, 0.2, 8.4, "3 N at 1.96–2.03 Å", 2.56], [-0.3, 1.7, 10.4, "5 N + 1 Al at 2.10–2.57 Å", 2.51]]}, "structures_in_r²SCAN": {"about": "Of the main states. Atoms are given in Å from the guest, with z along the line, and at the core y normal to {1-100}. The crystal's nearest neighbours are 1.89 Å apart. An interstitial's clean site is the six nearest atoms of the clean cell. A Löwdin charge depends on its basis, and suits only a comparison of the two places.", "clean_core": {"period_ang": 4.98, "in_4.98_ang_of_line": {"rings_of_3_4_5_or_7_atoms": {"4": 2}, "atoms_without_their_four_usual_neighbours": {"Al bonded to 5 N": 1, "N bonded to 5 Al": 1}}, "shortest_and_longest_bonds_ang": {"Al–N": [1.82, 2.23]}, "least_and_greatest_bond_angle_deg": [71, 149]}, "at_the_core": {"ang_from_the_core's_middle": 2.5, "side": "away from the extra half-plane (stretched)", "clean_site's_Voronoi_volume_percent_over_the_crystal's": 9.2, "electron's_potential_energy_at_the_clean_site_over_the_far_atoms'_eV": -0.51, "nearest_atoms": "3 N at 2.03–2.10 Å", "host_atoms_that_moved_over_0.3_bonds": 4, "Lowdin_charge_e": 1.62, "moment_added_to_the_cell_muB": 0.0, "atoms": ["Mg 0.00 0.00 0.00", "N 0.29 1.92 -0.57", "N -1.82 -0.85 -0.54", "N -0.06 -0.06 2.10", "N 2.59 -1.28 -0.58", "N -0.15 0.03 -2.98", "Al 0.22 1.76 -2.46", "Al -1.36 2.73 0.01", "Al 0.79 -2.96 0.11", "Al 0.23 1.73 2.54", "Al -1.76 -0.78 -2.43", "Al -1.83 -0.77 2.53", "Al 2.00 2.54 0.00", "Al -3.27 0.20 0.02", "Al -2.13 -2.58 0.06"]}, "in_the_perfect_crystal": {"nearest_atoms": "6 N + 3 Al at 2.01–2.28 Å", "host_atoms_that_moved_over_0.3_bonds": 0, "Lowdin_charge_e": 1.74, "moment_added_to_the_cell_muB": 0.0, "charge_correction_eV": 0.26, "atoms": ["Mg 0.00 0.00 0.00", "N -1.53 -0.88 0.95", "N 1.53 -0.88 0.95", "N 0.00 1.77 0.95", "N -1.51 0.87 -1.45", "N 1.51 0.87 -1.46", "N 0.00 -1.74 -1.46", "Al 0.00 2.02 -1.07", "Al -1.75 -1.01 -1.07", "Al 1.75 -1.01 -1.07", "Al -1.65 0.95 1.67", "Al 1.65 0.95 1.67", "Al 0.00 -1.90 1.67"]}}, "notes_on_the_results": {"doubts": ["With the guest taken out again, with or without one displaced atom put back on its site, the dislocation relaxed up to 0.23 eV below the clean cell in r²SCAN. In every method such a fall is taken off the binding of each state whose core has changed in that way, which for the main one is 0.23 eV in r²SCAN, 0.29 eV in HSE06 and 0.58 eV in the dielectric-dependent r²SCAN hybrid. A state that is only about halfway there is unsure by the whole fall, and a level includes any difference between its two charges' falls.", "Atoms over two bonds from the defect moved by up to 1.4 Å, so the core has shifted or been rebuilt, and the value holds for one defect in each 10 Å of line."]}, "run_times": ["r²SCAN relaxation of the host alone in the dipole's cell, with a search for lower electronic states, in our DFT code (680 atoms): 462 s on 16 vCPUs (AMD EPYC).", "a search of a defect's sites and shapes, with the learned potential PET-MAD, 2 runs (672 to 680 atoms): 384 to 613 s each on 16 vCPUs (AMD EPYC, Intel Xeon).", "r²SCAN relaxation of the defect in the dipole's cell, with a search for lower electronic states, in our DFT code, 30 runs (681 atoms): 24 to 73 s each on one H100.", "relaxations with a learned potential, and not DFT, 20 runs (673 to 681 atoms): 11 to 48 s each on one shared H100.", "r²SCAN relaxation of the host after the guest has left, in the dipole's cell, with a search for lower electronic states, in our DFT code, 10 runs (680 atoms): 25 to 36 s each on one H100.", "HSE06 single point of the defect in the dipole's cell, with a search for lower electronic states, in our DFT code, 6 runs (681 atoms): 40 to 56 s each on one H100.", "HSE06 single point of the host alone in the dipole's cell, with a search for lower electronic states, in our DFT code (680 atoms): 38 s on one H200.", "HSE06 single point of the host after the guest has left, in the dipole's cell, with a search for lower electronic states, in our DFT code (680 atoms): 40 s on one H100.", "r²SCAN relaxation of carriers that the clean core traps, in the dipole's cell, with a search for lower electronic states, in our DFT code, 4 runs (680 atoms): 784 to 5,592 s each on 16 vCPUs (AMD EPYC, Intel Xeon).", "r²SCAN relaxation of the host after the guest has left, in the dipole's cell, with a search for lower electronic states, in our DFT code (680 atoms): 2,333 s on 16 vCPUs (Intel Xeon).", "HSE06 single point of carriers that the clean core traps, in the dipole's cell, with a search for lower electronic states, in our DFT code (680 atoms): 1,411 s on 32 vCPUs (Intel Xeon).", "HSE06 single point of the host after the guest has left, in the dipole's cell, with a search for lower electronic states, in our DFT code (680 atoms): 1,830 s on 32 vCPUs (Intel Xeon).", "dielectric-dependent r²SCAN hybrid single point of the defect in the dipole's cell, with a search for lower electronic states, in our DFT code (681 atoms): 54 s on one H100.", "dielectric-dependent r²SCAN hybrid single point of the host alone in the dipole's cell, with a search for lower electronic states, in our DFT code (680 atoms): 60 s on one H200.", "dielectric-dependent r²SCAN hybrid single point of the host after the guest has left, in the dipole's cell, with a search for lower electronic states, in our DFT code (680 atoms): 53 s on one H100.", "r²SCAN relaxation of the host alone in the perfect supercell, with a search for lower electronic states, in our DFT code (672 atoms): 371 s on 16 vCPUs (AMD EPYC).", "r²SCAN relaxation of the defect in the perfect supercell, with a search for lower electronic states, in our DFT code, 28 runs (673 atoms): 24 to 61 s each on one H100.", "HSE06 single point of the defect in the perfect supercell, with a search for lower electronic states, in our DFT code, 4 runs (673 atoms): 41 to 42 s each on one H100.", "HSE06 single point of the host alone in the perfect supercell, with a search for lower electronic states, in our DFT code (672 atoms): 45 s on one H200.", "dielectric-dependent r²SCAN hybrid single point of the defect in the perfect supercell, with a search for lower electronic states, in our DFT code (673 atoms): 53 s on one H100.", "dielectric-dependent r²SCAN hybrid single point of the host alone in the perfect supercell, with a search for lower electronic states, in our DFT code (672 atoms): 54 s on one H200."]}